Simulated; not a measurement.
{"formula": "CrRu2", "space_group": "Cm", "property": "Bader charges", "method": {"name": "r²SCAN, with Bader's analysis of the density", "program": "our DFT code", "known_error": "In our tests on over 100 crystals, our DFT code's and VASP's mean charges of an element differed by 0.01 e in the median, and by about 0.3 e at most, in perchlorates, where our DFT code's match a calculation with all the electrons."}, "notes": ["Sites are numbered by element in the order of the structure's list, and are given only where an element's atoms differ by 0.05 e or more.", "A Bader charge is not an oxidation state: in a salt it's usually smaller, and in an alloy it also counts how the atoms share the space.", "Our own script averages the atoms' charges, and gives any maximum of the density on a bond between two like atoms of a non-metal or metalloid to those atoms.", "Electrons between the atoms, as in an electride, count as an atom's unless the density has a maximum there.", "The remaining notes are on the crystal's structure and ground state.", "r²SCAN puts the magnetic metals Cr, Fe and Co too low in energy beside many of their compounds, so one that has been made can seem unstable, most of all where that element is among its competing phases.", "r²SCAN can give a metal moments that are too large, or that the real one lacks, and can choose the wrong order."], "caution": "The crystal's structure or ground state is in some doubt; see the notes after the results.", "structure": {"cell": {"a": 9.698, "b": 2.697, "c": 6.307, "beta": 103.65}, "sites": [["Cr", "2a", 0, 0, 0], ["Cr", "2a", 0.3283, 0, 0.6585], ["Ru", "2a", 0.0549, 0, 0.6089], ["Ru", "2a", 0.3869, 0, 0.2748], ["Ru", "2a", 0.665, 0, 0.3313], ["Ru", "2a", 0.7204, 0, 0.9396]], "relaxed_in": "r²SCAN", "starting_structure": "a calculated one from the Alexandria database"}, "values": {"mean_charges_e": {"Cr": 0.7, "Ru": -0.35}, "charges_of_unlike_sites_e": {"Ru1": -0.38, "Ru2": -0.28, "Ru3": -0.29, "Ru4": -0.45}, "mean_basin_volumes_Å3": {"Cr": 10.4, "Ru": 14.8}}, "ground_state": {"method": "r²SCAN", "program": "our DFT code", "energy_above_hull_meV_per_atom": 79, "magnetic_order": "antiferromagnetic"}, "notes_on_the_results": {"notes": ["The remaining notes are on the crystal's structure and ground state.", "In its magnetic order, a distortion shifts atoms by up to 0.02 Å, which is averaged out in the structure that is given."]}, "run_times": {"this_property": ["Our DFT code, r²SCAN single point with Bader charges (24 atoms, 288 k-points, spin-polarised): 3.1 min on 16 vCPUs (Intel Xeon)."]}}